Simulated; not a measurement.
{"material": "amorphous SiO₂/largely crystalline HfO₂ with an oxide layer of 75% Sc and 25% Ga", "family": "dipole layers between amorphous silica and largely crystalline hafnia", "design": {"dopant": "Ga", "codopant": "Sc", "share": 75}, "added_cations_1e14_per_cm2": {"Ga": 1.81, "Sc": 5.44}, "method": "Learned potentials made this structure. NEP89 quenched the two films, and PET-MAD relaxed them, and then, with every mass set to 25 u, melted the middle of the stack at 5000 K, held it at 3200 K for 4.5 ps, cooled it to 1400 K in 9 ps and then to 100 K, and relaxed it. r²SCAN at 500 eV (PAW, Γ point, dipole correction) then relaxed it for up to 12 steps, towards 0.12 eV/Å. Atoms tagged 0 stayed where the potentials put them, and those tagged 2 moved as one body. The undoped stacks' and crystalline oxides' values were calculated beforehand in the DFT code, with the same PAW files. A threshold shift is the vacuum step of a blank, which is the same stack with a layer of HfO₂, less this stack's.", "check_against_measurements": "This method missed its check: for six elements, differences between mean shifts were 0.32 V off, where 0.25 was allowed and predicting no change gives 0.44. That supports a large change's direction, and not its size. The other quantities are unchecked. No measured shift was compared for Ga. Measured with Sc alone, in other stacks: −0.05 V for a whole film of its oxide, with fixed charge taken out (Adachi et al., ECS Transactions 11(4), 157, 2007).", "limits": "There is no silicon channel, gate metal or fixed charge, and the layer was put at the interface by hand. The potentials have no explicit long-range electrostatics. PET-MAD's energies favour large dipoles more than r²SCAN's do, so it probably exaggerates differences between layers. The slab's free faces can set its gap. The melt's height is fixed by an assumed volume for each oxide, which the added thickness mostly repeats.", "note": "This is one small glass. Its step scatters from glass to glass by 0.6 to 1.2 V, depending on the layer, so only the mean of many is a prediction. A state's shares are as the DFT code divides it among the atoms, and another division would give other shares.", "zero_of_the_shifts": "The blank only adds HfO₂ to HfO₂, which should shift nothing, yet its vacuum step lies 0.26 ± 0.05 V from that of the stack with no layer, for an unknown cause. So the zero of these shifts is unsure by about that much, and those from the blank were mostly more negative than the measured ones. This layer's mean shift is negative from the blank and positive from the stack with no layer, so the calculation doesn't show which way it moves a threshold.", "threshold_shift_of_all_cells_V": {"mean": -0.206, "standard_error": 0.065, "cells": 125, "mean_from_the_stack_with_no_layer": 0.062}, "r2SCAN": {"vacuum_step_hafnia_less_silica_eV": -0.422, "slab_gap_eV": 3.904, "highest_filled_state_shares": {"O": 0.95, "Si": 0.0, "Hf": 0.04, "Sc": 0.0, "Ga": 0.0}, "lowest_empty_state_shares": {"O": 0.28, "Si": 0.01, "Hf": 0.15, "Sc": 0.56, "Ga": 0.01}, "threshold_shift_V": -0.494, "largest_force_left_eV_per_angstrom": 0.063, "dopants": {"Ga": {"effective_coordination_number": 4.24, "oxygen_bond_angstrom": 1.868, "share_of_its_oxygens_on_Si": 0.22, "share_of_its_oxygens_on_Hf": 0.67}, "Sc": {"effective_coordination_number": 4.48, "oxygen_bond_angstrom": 2.06, "share_of_its_oxygens_on_Si": 0.32, "share_of_its_oxygens_on_Hf": 0.63}}, "Si_O_Si_bridges": 44, "oxygens_on_one_Si": 8, "O_O_bonds": 0}, "structure_from_the_learned_potentials": {"cell_angstrom": [10.5, 10.5, 29.0], "elements": "O O O O O O O O O O Si O O Si O Si O Si Si Si O O Si O Si Si O O O O O O O O O Si Si Si Si O O O O Si Si Si Si O O O O O O Si O Si Si Si O Si Si O O O Si O O O O O O O O O Hf O O Hf O O O O Hf Hf O Hf Hf O O O O O O O Hf Hf Hf O O O Hf O O O O Hf O O O O O Hf Hf O O O O Hf O O O Hf Hf O O Hf Hf O O O Hf O Hf O O Hf Hf O Hf O Hf O O O O Sc O O O O Sc O Sc O Sc O Sc O Ga Ga O Sc O O", "tags": "11111101011001100110110011000111111010000000110010101101010001010100000021221212222211112112111112211221111222121222221121212211222221111121221111111111111111111111", "positions_angstrom": [[1.238, 4.263, 13.062], [2.389, 7.321, 12.83], [9.386, 10.379, 10.948], [1.325, 0.472, 10.092], [9.929, 4.725, 11.174], [9.143, 4.103, 13.77], [4.453, 9.65, 6.904], [9.449, 1.071, 13.604], [8.537, 1.467, 6.455], [8.924, 7.037, 10.8], [3.932, 7.041, 12.619], [7.376, 3.233, 5.142], [0.946, 4.693, 7.144], [4.425, 4.731, 14.513], [5.57, 0.345, 10.776], [6.876, 3.673, 9.066], [5.668, 2.308, 6.667], [6.349, 0.677, 12.125], [1.276, 2.077, 10.452], [7.638, 4.477, 6.183], [7.551, 4.712, 10.113], [6.996, 2.106, 9.486], [7.037, 1.801, 5.928], [3.736, 7.984, 8.963], [2.507, 3.222, 12.996], [10.391, 10.293, 9.666], [4.227, 7.091, 6.556], [0.634, 2.072, 6.736], [2.06, 8.692, 7.037], [9.736, 8.774, 12.812], [4.607, 6.193, 13.852], [4.291, 6.472, 11.072], [7.653, 1.656, 11.997], [10.342, 2.199, 11.307], [10.052, 6.381, 13.142], [10.15, 5.696, 7.168], [9.011, 7.434, 12.385], [1.544, 3.213, 7.473], [5.978, 0.838, 9.314], [6.539, 0.26, 5.55], [0.088, 8.867, 8.87], [5.784, 6.479, 8.533], [7.687, 3.846, 7.681], [4.573, 2.698, 7.793], [6.368, 8.349, 12.128], [4.973, 7.231, 9.778], [0.469, 8.68, 7.288], [9.09, 5.178, 6.043], [6.142, 8.13, 10.515], [5.279, 3.87, 8.708], [7.057, 9.769, 12.527], [10.352, 9.984, 6.512], [2.415, 2.481, 11.538], [9.245, 1.166, 11.962], [9.738, 0.863, 8.642], [10.246, 4.801, 12.772], [5.798, 6.813, 6.926], [8.967, 5.551, 10.155], [4.536, 1.378, 8.749], [9.944, 0.983, 7.042], [3.575, 8.362, 7.374], [7.424, 7.298, 12.794], [6.461, 5.6, 6.096], [3.218, 4.571, 15.571], [6.073, 9.755, 6.767], [5.468, 1.074, 13.414], [9.519, 5.755, 8.661], [6.605, 8.215, 6.615], [3.15, 3.108, 7.132], [6.627, 10.364, 8.183], [1.504, 2.949, 9.061], [10.481, 7.232, 6.771], [4.712, 1.207, 22.04], [0.149, 8.604, 15.642], [1.21, 7.928, 23.43], [1.207, 9.182, 21.847], [6.299, 2.788, 18.986], [6.458, 5.343, 22.33], [3.966, 9.22, 15.767], [1.212, 6.456, 22.042], [6.458, 3.968, 23.8], [8.206, 9.184, 21.847], [9.959, 5.345, 22.33], [4.711, 2.676, 23.432], [6.487, 7.71, 20.1], [1.304, 3.855, 19.674], [2.107, 3.118, 16.434], [9.046, 2.295, 18.912], [8.209, 6.459, 22.04], [7.648, 4.888, 17.765], [4.759, 5.245, 18.26], [1.213, 3.93, 21.85], [7.331, 8.164, 17.806], [6.504, 10.234, 20.206], [3.031, 6.421, 18.449], [1.144, 8.777, 19.703], [2.937, 1.091, 18.651], [2.961, 1.529, 23.857], [2.959, 3.97, 23.808], [4.633, 10.368, 18.303], [8.171, 3.839, 19.565], [9.955, 1.53, 23.857], [2.961, 6.78, 23.858], [6.461, 5.064, 20.202], [4.8, 7.745, 18.02], [6.398, 6.428, 18.584], [1.826, 4.761, 17.925], [6.459, 9.22, 23.805], [8.21, 1.212, 22.031], [4.71, 6.458, 22.038], [9.878, 7.881, 19.624], [9.957, 0.094, 22.331], [4.663, 3.755, 19.693], [6.458, 6.777, 23.857], [9.959, 6.78, 23.856], [4.716, 9.183, 21.845], [4.707, 3.931, 21.849], [2.959, 0.094, 22.33], [1.23, 10.257, 18.265], [8.315, 6.687, 15.704], [1.208, 1.206, 22.047], [4.787, 9.006, 19.845], [4.711, 7.928, 23.43], [9.971, 10.391, 20.224], [2.96, 9.221, 23.799], [8.209, 2.678, 23.426], [5.556, 9.425, 16.786], [0.252, 3.082, 15.893], [8.21, 3.936, 21.844], [6.464, 1.527, 23.854], [8.209, 7.928, 23.431], [9.958, 3.971, 23.801], [6.462, 0.091, 22.329], [3.039, 2.56, 20.086], [7.267, 9.535, 15.485], [8.77, 8.516, 16.324], [8.225, 9.09, 19.669], [7.87, 2.517, 15.618], [1.209, 2.68, 23.434], [2.982, 10.289, 20.234], [2.96, 5.342, 22.334], [9.954, 9.221, 23.802], [9.983, 4.733, 20.077], [2.922, 5.138, 20.172], [5.819, 4.314, 15.326], [7.843, 4.857, 15.613], [3.997, 2.759, 17.755], [1.154, 2.255, 18.396], [4.88, 8.388, 12.755], [3.982, 3.891, 13.152], [0.945, 8.387, 13.697], [2.615, 1.008, 16.504], [3.554, 0.538, 14.684], [2.989, 7.742, 19.995], [5.884, 2.775, 17.015], [5.616, 0.97, 16.09], [1.858, 9.399, 16.428], [8.968, 10.035, 17.84], [9.557, 2.539, 14.722], [10.113, 0.868, 18.588], [1.796, 7.822, 17.759], [7.097, 0.881, 14.737], [2.012, 9.903, 14.322], [2.438, 2.25, 14.294]]}, "structure_after_r2SCAN": {"cell_angstrom": [10.5, 10.5, 29.0], "elements": "O O O O O O O O O O Si O O Si O Si O Si Si Si O O Si O Si Si O O O O O O O O O Si Si Si Si O O O O Si Si Si Si O O O O O O Si O Si Si Si O Si Si O O O Si O O O O O O O O O Hf O O Hf O O O O Hf Hf O Hf Hf O O O O O O O Hf Hf Hf O O O Hf O O O O Hf O O O O O Hf Hf O O O O Hf O O O Hf Hf O O Hf Hf O O O Hf O Hf O O Hf Hf O Hf O Hf O O O O Sc O O O O Sc O Sc O Sc O Sc O Ga Ga O Sc O O", "tags": "11111101011001100110110011000111111010000000110010101101010001010100000021221212222211112112111112211221111222121222221121212211222221111121221111111111111111111111", "positions_angstrom": [[1.435, 4.076, 12.936], [2.493, 6.99, 12.784], [9.559, 10.223, 10.969], [1.42, 0.427, 9.949], [10.023, 4.566, 11.079], [9.397, 3.793, 13.675], [4.453, 9.65, 6.904], [9.653, 0.801, 13.547], [8.537, 1.467, 6.455], [9.005, 6.925, 10.845], [4.05, 6.84, 12.587], [7.376, 3.233, 5.142], [0.946, 4.693, 7.144], [4.694, 4.481, 14.357], [5.626, 0.292, 10.764], [6.876, 3.673, 9.066], [5.668, 2.308, 6.667], [6.479, 0.573, 12.075], [1.388, 2.002, 10.395], [7.638, 4.477, 6.183], [7.58, 4.678, 10.122], [6.989, 2.107, 9.495], [7.037, 1.801, 5.928], [3.736, 7.984, 8.963], [2.718, 3.041, 12.873], [10.452, 10.284, 9.623], [4.227, 7.091, 6.556], [0.634, 2.072, 6.736], [2.06, 8.692, 7.037], [9.674, 8.554, 13.004], [4.794, 5.991, 13.773], [4.378, 6.355, 11.012], [7.824, 1.496, 11.966], [10.492, 2.073, 11.314], [10.15, 6.148, 13.063], [10.15, 5.696, 7.168], [9.027, 7.22, 12.451], [1.544, 3.213, 7.473], [5.978, 0.838, 9.314], [6.539, 0.26, 5.55], [0.088, 8.867, 8.87], [5.784, 6.479, 8.533], [7.687, 3.846, 7.681], [4.573, 2.698, 7.793], [6.416, 8.213, 12.091], [4.981, 7.212, 9.76], [0.469, 8.68, 7.288], [9.09, 5.178, 6.043], [6.169, 8.098, 10.477], [5.279, 3.87, 8.708], [7.136, 9.628, 12.468], [10.352, 9.984, 6.512], [2.598, 2.329, 11.408], [9.41, 1.018, 11.946], [9.738, 0.863, 8.642], [10.424, 4.586, 12.667], [5.798, 6.813, 6.926], [9.025, 5.466, 10.157], [4.536, 1.378, 8.749], [9.944, 0.983, 7.042], [3.575, 8.362, 7.374], [7.412, 7.106, 12.748], [6.461, 5.6, 6.096], [3.541, 4.262, 15.462], [6.073, 9.755, 6.767], [5.649, 0.937, 13.389], [9.519, 5.755, 8.661], [6.605, 8.215, 6.615], [3.15, 3.108, 7.132], [6.627, 10.364, 8.183], [1.504, 2.949, 9.061], [10.481, 7.232, 6.771], [5.158, 0.599, 21.78], [0.537, 8.119, 15.483], [1.656, 7.32, 23.17], [1.653, 8.574, 21.587], [6.72, 2.282, 18.7], [6.904, 4.735, 22.069], [4.294, 8.846, 15.48], [1.658, 5.848, 21.782], [6.904, 3.36, 23.54], [8.652, 8.576, 21.587], [10.405, 4.737, 22.07], [5.157, 2.068, 23.171], [6.895, 7.15, 19.858], [1.717, 3.315, 19.457], [2.462, 2.702, 16.254], [9.479, 1.763, 18.71], [8.655, 5.851, 21.78], [8.077, 4.403, 17.508], [5.203, 4.722, 18.002], [1.659, 3.322, 21.59], [7.834, 7.629, 17.606], [6.94, 9.669, 19.928], [3.466, 5.867, 18.157], [1.604, 8.227, 19.44], [3.352, 0.574, 18.417], [3.407, 0.921, 23.597], [3.405, 3.362, 23.548], [5.011, 9.841, 18.058], [8.602, 3.314, 19.315], [10.401, 0.922, 23.597], [3.407, 6.172, 23.598], [6.892, 4.509, 19.943], [5.26, 7.236, 17.705], [6.836, 5.906, 18.334], [2.181, 4.271, 17.723], [6.905, 8.612, 23.545], [8.656, 0.604, 21.771], [5.156, 5.85, 21.778], [10.342, 7.341, 19.348], [10.403, -0.514, 22.07], [5.075, 3.222, 19.452], [6.904, 6.169, 23.597], [10.405, 6.172, 23.596], [5.162, 8.575, 21.585], [5.153, 3.323, 21.589], [3.405, -0.514, 22.07], [1.657, 9.742, 18.016], [8.543, 6.306, 15.398], [1.654, 0.598, 21.787], [5.219, 8.453, 19.582], [5.157, 7.32, 23.169], [10.416, 9.829, 19.963], [3.406, 8.613, 23.539], [8.655, 2.07, 23.166], [5.88, 8.946, 16.513], [0.571, 2.733, 15.802], [8.656, 3.328, 21.584], [6.91, 0.919, 23.594], [8.655, 7.32, 23.171], [10.404, 3.363, 23.541], [6.908, -0.517, 22.069], [3.473, 1.99, 19.862], [7.59, 9.106, 15.27], [9.113, 8.083, 16.066], [8.672, 8.543, 19.41], [8.131, 2.161, 15.479], [1.655, 2.072, 23.174], [3.396, 9.711, 19.971], [3.406, 4.734, 22.074], [10.4, 8.613, 23.542], [10.411, 4.193, 19.845], [3.372, 4.564, 19.905], [6.114, 4.017, 15.057], [8.113, 4.475, 15.383], [4.362, 2.293, 17.528], [1.562, 1.736, 18.18], [4.923, 8.246, 12.717], [4.189, 3.717, 12.973], [1.068, 8.143, 13.534], [2.982, 0.589, 16.262], [3.808, 0.187, 14.446], [3.448, 7.154, 19.717], [6.261, 2.358, 16.776], [6.011, 0.52, 15.95], [2.26, 8.919, 16.198], [9.385, 9.561, 17.574], [9.841, 2.242, 14.673], [10.539, 0.343, 18.357], [2.285, 7.325, 17.485], [7.428, 0.47, 14.579], [2.243, 9.591, 14.092], [2.7, 1.998, 14.116]]}, "run_times": ["melt and quench of 2 cells with the learned potential PET-MAD, 64 runs (164 atoms): 4,152 to 5,146 s each on 4 vCPUs (AMD EPYC).", "r²SCAN relaxation, 127 runs (164 atoms): 97 to 1,127 s each on 16 vCPUs (AMD EPYC, Intel Xeon).", "HSE06 single point, 4 runs (164 atoms): 407 to 981 s each on 16 vCPUs (AMD EPYC, Intel Xeon)."]}